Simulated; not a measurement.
{"step": "MoCl5* + SiI3* → MoCl4* + SiClI3*", "face": "tetragonal MoSi₂(110)", "about": "Part of a network of reactions for the thermal atomic layer deposition of MoSi2 on itself. The slab was cut from the crystal at rev-vdW-DF2's lattice (a = 3.215, c = 7.867 Å), and is 6.8 Å thick, with its lowest 50% of atoms held and Mo and Si outermost. In rev-vdW-DF2 its surface energy is 8% above that of the lowest face that was tried, (112), at chemical potentials midway between those of the film's equilibria with its two neighbouring solids. In rev-vdW-DF2's tests of this slab with Cl, CO and an adatom, a finer k-mesh than the energies' moved an energy of adsorption by up to 0.005 eV (0.2%), a wider cell (where the site was the same) by 0.007 eV (0.3%), and more held layers by 0.04 eV (2.1%), where the percentages are of those energies' mean size. The film is taken to be this form of the crystal, though it may grow in another, or be amorphous.", "method": "Plane-wave PAW DFT in our DFT code. rev-vdW-DF2 made the structures and vibrations, from starts that learned potentials proposed, and r²SCAN+rVV10, optB88-vdW and RPBE are single points on those structures. optB88-vdW is close kin to rev-vdW-DF2, so their agreement shows little, and RPBE has no dispersion, so it binds large fragments too weakly. A star marks what is adsorbed. Each fragment is alone in its cell on a clean face, where a film that grows is crowded and rough. Energies are electronic, with no zero-point energy unless they say so. The slab is Mo36Si72, with its lowest 54 atoms held, in a cell of 1.61 nm² by 25 Å, with a dipole correction. Its k-mesh is 2×2 shifted for structures and 3×3 shifted for energies, which are extrapolated from a Gaussian smearing of 0.2 eV. Each energy had a search for lower electronic states. rev-vdW-DF2's also tested for a magnet, and the other methods have spin only where it found one. Wavenumbers are with the slab held still, so by the reduced mass the stretch of a bond to one of its atoms is too low, by up to about half where that atom is much the lighter. Reactants and products are each at their lowest found, and apart, from runs that aren't among those timed here. For a metal complex that any cycle doses, a whole silane, H2, O2, O3 and N2O, that is only among the forms in which it lands from the gas. Atoms count as bonded within 1.22 times the sum of their covalent radii plus 0.1 Å, and hollows of different stacking aren't told apart.", "search": "The learned potential PET-MAD began 18 scans and 40 guesses with the bonds half made, and refined the lowest, which it also tried at 24 other places. Another learned potential climbed from 32 copies of the lowest tops. DFT tried 3 of the lowest paths, and a lower one may exist. Moves between sites and conformers are taken to be faster than the step. One calculator jumped between all these structures, which is the likely cause of any warning on its trajectory's energy.", "known_errors": ["Against 15 barriers of small molecules on Ru, Rh, Ir and NiAl, derived from measurements (three are those of functionals that match molecular beams, one of them RPBE), the mean absolute error was 0.41 eV (46% of the mean size) in rev-vdW-DF2, 0.50 (55%) in r²SCAN+rVV10, 0.35 (39%) in optB88-vdW and 0.16 (18%) in RPBE. On average rev-vdW-DF2 put the 7 from the gas 0.56 eV (77%) too low, the 5 splittings on the surface 0.29 eV (31%) too low and the 3 recombinations 0.28 eV (22%) too high. In rev-vdW-DF2, 29 differences between them of over 0.2 eV (0.87 on average) were 58% off, and 86% had the right sign. So rev-vdW-DF2 missed our pass mark (0.2 eV and 25%, with differences under 50% off and 85% right in sign). RPBE met it. Trends between faces are barely tested. No measured case had a halogen, a precursor or a large ligand, or was on Mo or a silicide.", "In all 26 whole reactions that were checked against tabulated enthalpies (of metal halides, carbonyls and RuO₄), all four methods put the way from the gaseous precursor to the film too far uphill, by a mean 1.6 to 1.9 eV a molecule (47% to 57% of the mean size). Their spread doesn't show this error, and how it's shared among the steps is unknown.", "A random 162 steps were searched again on PET-MAD alone, about three times as hard and from another seed. In rev-vdW-DF2 its top was over 0.1 eV lower (about 14% of a typical barrier) in 24, and that much higher in 11. Only 10 of the lower ones were converged saddles that lead to the products, and those were at most 0.5 eV lower.", "As a test of the program alone, VASP made r²SCAN+rVV10 single points on the same structures for 1099 steps of smaller fragments without spin. Its barriers differed from our DFT code's by a mean 0.004 eV (0.6% of their mean size), and by at most 0.03."], "outcome": "The top is a saddle that was converged on DFT's forces, with a negative curvature along its mode. DFT relaxations from its two sides gave the structures before and after it. Those could stop at 0.05 eV/Å, so either may be a shelf and no true minimum.", "top_above_the_reactants_eV": {"rev-vdW-DF2": 1.07, "r²SCAN+rVV10": 1.1, "optB88-vdW": 0.96, "RPBE": 1.06, "range": "0.14 eV, 13% of their mean size (0.14 eV without RPBE)"}, "reaction_energy_eV": {"rev-vdW-DF2": -0.01, "r²SCAN+rVV10": -0.04, "optB88-vdW": -0.06, "RPBE": 0.05, "range": "0.11 eV, of values near zero (0.05 eV without RPBE)", "signs": "differ, but only by RPBE's"}, "rates": {"about": "By transition-state theory, at kT/h over the highest in free energy of the top and the two sides, with no tunnelling, diffusion or count of equivalent paths. Where two fragments meet, a constant is per site, and is to be multiplied by both coverages. The adsorbate's atoms vibrate harmonically on a rigid slab, with imaginary modes and those under 50 cm⁻¹ raised to that, which understates the entropy of what is loosely bound.", "°C": [200, 300, 400], "forward": {"rev-vdW-DF2_zero_point_change_to_the_top_eV": -0.01, "rev-vdW-DF2_prefactor_over_the_top_at_300_°C_per_s": "9.0e+12", "log10_rate_constant_per_s": {"rev-vdW-DF2": [1.7, 3.6, 5.0], "r²SCAN+rVV10": [1.4, 3.4, 4.9], "optB88-vdW": [2.9, 4.7, 5.9], "RPBE": [1.8, 3.8, 5.2], "range": [1.5, 1.3, 1.0], "range_without_RPBE": [1.5, 1.3, 1.0]}}, "backward": {"rev-vdW-DF2_zero_point_change_to_the_top_eV": -0.01, "rev-vdW-DF2_prefactor_over_the_top_at_300_°C_per_s": "6.8e+12", "log10_rate_constant_per_s": {"rev-vdW-DF2": [1.4, 3.4, 4.8], "r²SCAN+rVV10": [0.8, 2.9, 4.4], "optB88-vdW": [2.2, 4.0, 5.4], "RPBE": [2.2, 4.1, 5.4], "range": [1.4, 1.2, 1.0], "range_without_RPBE": [1.4, 1.1, 1.0]}}}, "in_rev-vdW-DF2": {"apart": {"MoCl5*": "Mo to 2 Mo and 2 Si; Cl to 1 Mo and 1 Si (×2); Cl to 1 Mo (×2)", "SiI3*": "I to 1 Mo (×2); Si to 1 Mo and 1 Si", "MoCl4*": "Mo to 2 Mo and 2 Si; Cl to 1 Mo (×4)", "SiClI3*": "Si to 1 Si; I to 1 Mo (×3)"}, "along_the_path": {"before": {"eV_against_the_top_on_the_structures_mesh": -0.36, "parting_Mo1–Cl3_Å": 2.53, "forming_Cl3–Si8_Å": 3.86, "bonded": "Mo to 2 Mo and 2 Si; Cl to 1 Mo and 1 Si (×2); Cl to 1 Mo (×2); I to 1 Mo (×2); Si to 1 Si"}, "top": {"eV_against_the_top_on_the_structures_mesh": 0.0, "parting_Mo1–Cl3_Å": 3.44, "forming_Cl3–Si8_Å": 2.64, "bonded": "Mo to 2 Mo and 2 Si; Cl to 1 Mo (×3); Cl to 1 Mo and 1 Si; I to 1 Mo (×2); Si to 1 Si"}, "after": {"eV_against_the_top_on_the_structures_mesh": -0.33, "parting_Mo1–Cl3_Å": 4.96, "forming_Cl3–Si8_Å": 2.34, "bonded": "Mo to 2 Mo and 2 Si; Cl to 1 Mo (×4); I to 1 Mo (×2); Si to 1 Si"}}, "at_the_top": {"bonds_to_the_slab_Å": {"Mo1–Si(s)": [2.54, 2.57], "Mo1–Mo(s)": [3.13, 3.15], "Cl3–Mo(s)": [2.54], "Cl4–Mo(s)": [2.45], "Cl5–Si(s)": [2.72], "Cl5–Mo(s)": [2.81], "Cl6–Mo(s)": [2.45], "I7–Mo(s)": [2.84], "Si8–Si(s)": [2.58], "I9–Mo(s)": [2.85]}, "own_bonds_Å": {"Mo1–Cl2": 2.35, "Mo1–Cl4": 2.43, "Mo1–Cl5": 2.46, "Mo1–Cl6": 2.44, "Cl3–Si8": 2.64, "I7–Si8": 2.78, "Si8–I9": 2.66, "Si8–I10": 2.51}, "bader_charge_e": -1.58, "bader_charges_e": {"Mo1": 1.2, "Cl2": -0.51, "Cl3": -0.57, "Cl4": -0.52, "Cl5": -0.51, "Cl6": -0.52, "I7": -0.33, "Si8": 0.86, "I9": -0.32, "I10": -0.36}, "work_function_eV": {"clean": 4.45, "with_it": 5.38}, "d_band_centre_of_the_bonded_atoms_when_clean_eV": -0.11, "moment_of_the_cell_μB": 0.98, "largest_move_of_a_slab_atom_Å": 0.23, "wavenumbers_cm-1": "66i 25 31 32 46 50 64 66 71 73 81 84 89 107 109 116 137 141 157 158 188 230 241 246 249 251 280 295 340 351", "structure_Å": "Mo1 0.00 0.00 2.16; Cl2 0.23 -0.14 4.50; Cl3 2.84 -1.92 2.38; Cl4 -1.11 -2.15 2.43; Cl5 -2.12 1.24 2.39; Cl6 1.29 2.05 2.43; I7 5.66 -6.15 2.78; Si8 3.47 -4.45 2.80; I9 1.26 -5.94 2.80; I10 3.67 -3.91 5.24; Si(s) 1.23 -0.69 0.01; Si(s) -1.08 0.63 -0.05; Mo(s) -1.05 -1.99 -0.01; Mo(s) 1.20 1.94 -0.01; Mo(s) 3.47 -1.96 -0.08; Mo(s) -3.28 1.92 -0.07; Mo(s) 5.76 -5.96 -0.05; Si(s) 3.52 -4.56 0.22; Mo(s) 1.20 -5.93 -0.05"}}, "notes": ["Whatever has over nine atoms other than H is in a wider cell than the rest. Each energy is taken against its own cell's clean slab."], "run_times": ["a search for a fragment's poses with the learned potential PET-MAD (114 atoms): 1,758 s on 16 vCPUs (Intel Xeon).", "a search for a step's saddles with the learned potential PET-MAD (118 atoms): 2,213 s on 16 vCPUs (AMD EPYC).", "rev-vdW-DF2 search for a saddle and its ends in our DFT code, with the learned potential PET-MAD choosing the steps, 2 runs (118 atoms): 1,572 to 3,276 s each on 16 vCPUs (Intel Xeon).", "rev-vdW-DF2 relaxation of a slab in our DFT code (108 atoms): 53 s on 16 vCPUs (Intel Xeon).", "rev-vdW-DF2 single point on a slab in our DFT code, with a search for lower electronic states, 2 runs (108 atoms): 39 to 999 s each on 16 vCPUs (AMD EPYC, Intel Xeon).", "r²SCAN+rVV10 single point on a slab in our DFT code, with a search for lower electronic states (108 atoms): 594 s on 16 vCPUs (Intel Xeon).", "optB88-vdW single point on a slab in our DFT code, with a search for lower electronic states (108 atoms): 76 s on 16 vCPUs (AMD EPYC).", "RPBE single point on a slab in our DFT code, with a search for lower electronic states (108 atoms): 95 s on 16 vCPUs (Intel Xeon).", "searches for saddles and their ends with a learned potential, and not DFT (118 atoms): 25 s on one shared H100.", "rev-vdW-DF2 single point on a slab in our DFT code, with a search for lower electronic states (118 atoms): 313 s on 32 vCPUs (Intel Xeon).", "r²SCAN+rVV10 single point on a slab in our DFT code, with a search for lower electronic states (118 atoms): 334 s on 32 vCPUs (Intel Xeon).", "optB88-vdW single point on a slab in our DFT code, with a search for lower electronic states (118 atoms): 379 s on 32 vCPUs (Intel Xeon).", "RPBE single point on a slab in our DFT code, with a search for lower electronic states (118 atoms): 180 s on 32 vCPUs (Intel Xeon).", "rev-vdW-DF2 force constants of an adsorbate by finite differences in our DFT code, 2 runs (118 atoms): 1,835 to 3,972 s each on 16 vCPUs (Intel Xeon)."]}